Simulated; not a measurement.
{"formula": "La2HBr3", "space_group": "C2/m", "property": "refractive index and optical absorption", "method": {"name": "r²SCAN+rVV10 by independent particles, moved to HSE06's gap, without excitons, local fields, phonons or spin–orbit coupling", "program": "dft", "known_error": "We have no test on magnets, and in our tests on 54 other crystals with direct gaps over 1.2 eV, it missed the refractive index measured below the gap by 3% on average."}, "notes": ["In a magnet one shift for all transitions is crude, and those within an ion's own shell, which colour many such crystals, are missing. r²SCAN+rVV10 misplaces the f levels of La, so the transitions from or to them are unreliable.", "The onsets share the error of HSE06's gap. We have no test on such magnets, and in our tests on 44 magnetic insulators of 3d metals HSE06 missed the measured gap by 0.7 eV on average.", "The remaining notes are on the crystal's structure and ground state.", "r²SCAN+rVV10 can choose the wrong magnetic order, or give one to a crystal that really has none."], "caution": "Some of these results are doubtful; see the notes after them.", "structure": {"cell": {"a": 16.972, "b": 4.109, "c": 11.086, "beta": 118.08}, "sites": [["La", "4i", 0.1005, 0, 0.4652], ["La", "4i", 0.3623, 0, 0.2084], ["H", "4i", 0.0643, 0, 0.6519], ["Br", "4i", 0.1563, 0, 0.0075], ["Br", "4i", 0.2575, 0, 0.3701], ["Br", "4i", 0.4515, 0, 0.762]], "relaxed_in": "r²SCAN+rVV10", "starting_structure": "a calculated one from the Alexandria database"}, "values": {"refractive_index_at_long_wavelengths": 3.04, "electronic_permittivity": 9.23, "refractive_index_at_589_nm": 1.7, "refractive_index_at_589_nm_by_polarisation": {"along b": 2.0, "perpendicular to the bc plane": 0.84, "along c": 2.16}, "birefringence_at_long_wavelengths": 0.709, "birefringence_at_589_nm": 1.325, "abbe_number": null, "onset_of_direct_absorption_at_1_per_μm_eV": 0.65, "onset_above_band_gap_eV": 0.25, "onset_of_direct_absorption_at_10_per_μm_eV": 0.92, "direct_absorption_at_589_nm_per_μm": 28, "efficiency_of_an_ideal_solar_cell_0.5_μm_thick_by_direct_absorption_percent": 8.8}, "ground_state": {"method": "r²SCAN+rVV10", "program": "dft", "energy_above_hull_meV_per_atom": 53, "magnetic_order": "antiferromagnetic"}, "notes_on_the_results": {"notes": ["Every transition is moved up by 0.20 eV, which makes the least direct gap 0.62 eV, as in HSE06. The band gap in HSE06 is 0.40 eV, and without phonons nothing is absorbed between the two.", "The transition across r²SCAN+rVV10's least direct gap is forbidden or nearly so: its Kane energy 2|p|²/m is under 0.01 eV. No transition at that point up to 3.0 eV higher has a mean Kane energy of 1 eV.", "Some polarisation reaches 1 per μm at 0.64 eV, and at 0.77 eV all of them do, a spread of 0.14 eV. The first polarisation lies along b and the last at 9° from c, 90° apart.", "Up to 8 eV, the mean ε₂, smoothed by 0.1 eV, has peaks of 6.8 at 1.3 eV, 7.6 at 1.9 eV, 2.4 at 3.3 eV and 4.8 at 5.8 eV.", "Light of 589 nm lies above the direct gap, so the index there is the real part of a complex one, which we haven't tested and which can change fast with the wavelength. The mean index doesn't rise from 656 nm to 486, where it is 2.99 and 1.64, so it has no Abbe number.", "Sunlight (AM1.5G) offers 66.9 mA/cm² above the band gap of 0.40 eV, of which a film 500 nm thick on a mirror, with no reflection at its front, absorbs 60.8 by direct transitions. With only the radiative loss of a perfect absorber with that gap, a film's efficiency would be 8.8%.", "Where absorption is strong near so narrow a direct gap, a small error in that gap changes the index greatly, even at long wavelengths. So the index, the permittivity and any birefringence may be far off.", "The remaining notes are on the crystal's structure and ground state.", "Against the structure on which the magnetic orders were first compared, the lowest one's relaxation strains the crystal by up to 1.2% and shifts atoms by up to 0.10 Å.", "In r²SCAN+rVV10, a gap as narrow as this crystal's is often half the real one, or less."]}, "run_times": {"this_property": ["HSE06 single point with band energies, 2 runs (24 atoms, 15 k-points, spin-polarised): 36 s (bands at 7 k-points) and 45 s (bands at 11 k-points) on 32 vCPUs (AMD EPYC).", "r²SCAN+rVV10 single point with independent-particle optics (24 atoms, 144 k-points, 72-point k-mesh for the optics, 305 bands, k·p interpolation between the k-points, spin-polarised): 5.0 min on 16 vCPUs (Intel Xeon).", "r²SCAN+rVV10 single point with independent-particle optics (24 atoms, 144 k-points, 1 k-point for the optics, 127 empty bands, spin-polarised): 5.6 min on 16 vCPUs (Intel Xeon).", "Together these used 3.6 vCPU-hours."]}}